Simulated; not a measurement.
{"formula": "ZrSnS4", "space_group": "Pmn2_1", "property": "band gap", "method": {"name": "HSE06, without phonons or spin–orbit coupling, but for the values that name the coupling", "program": "dft", "known_error": "In our tests on 27 semiconductors to which it gave under 1 eV, HSE06 missed the measured gap by 0.2 eV on average."}, "notes": ["The change that spin–orbit coupling makes to the gap is from HSE06 made self-consistent with it.", "Coordinates of k are in the reciprocal axes of the conventional cell."], "values": {"band_gap_eV": 0.93, "gap_type": "indirect", "valence_top_at": "Γ", "conduction_bottom_at": "zone-boundary point k = (0.5, 0.5, 0.5)", "least_direct_gap_eV": 1.4, "least_direct_gap_at": "Γ", "band_gap_with_spin_orbit_eV": 0.91, "least_direct_gap_with_spin_orbit_eV": 1.39}, "structure": {"cell": {"a": 3.658, "b": 6.422, "c": 11.894}, "sites": [["Zr", "2a", 0, 0.0825, 0], ["Sn", "2a", 0, 0.4186, 0.4997], ["S", "2a", 0, 0.0803, 0.622], ["S", "2a", 0, 0.4213, 0.1222], ["S", "2a", 0, 0.7425, 0.8774], ["S", "2a", 0, 0.7559, 0.3775]], "relaxed_in": "r²SCAN+rVV10", "starting_structure": "a calculated one from the Open Quantum Materials Database"}, "ground_state": {"method": "r²SCAN+rVV10", "program": "dft", "energy_above_hull_meV_per_atom": 68, "band_gap_eV": 0.41, "band_gap_with_spin_orbit_eV": 0.4, "magnetic_order": "none"}, "run_times": {"this_property": ["HSE06 single point (12 atoms, 64 k-points): 21 s on 16 vCPUs (AMD EPYC).", "HSE06 single point with band energies (12 atoms, 18 k-points, bands at 2 k-points): 14 s on 16 vCPUs (Intel Xeon).", "HSE06+SOC single point with band energies (12 atoms, 18 k-points, bands at 2 k-points): 86 s on 16 vCPUs (AMD EPYC).", "Together these used 32 vCPU-minutes."]}}